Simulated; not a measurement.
{"formula": "ScRu6Ga5", "space_group": "Cmmm", "property": "Mössbauer parameters", "of": {"nucleus": "99Ru"}, "method": {"name": "r²SCAN", "program": "dft", "known_error": "In our tests its isomer shifts missed 11 measured ones by 0.06 mm/s on average, of a range of 1.9."}, "notes": ["The parameters are for atoms at rest. Velocities are for the γ ray of 89.4 keV. The coupling is eQVzz, for the excited level's tabulated quadrupole moment Q of +231 mb (Stone, IAEA, INDC(NDS)-0833, 2021). A site's number counts its element's sites in the structure's order.", "The hyperfine field rests on the calculated magnetic order, leaves out its orbital and dipolar parts, which can be as large, and isn't given as a value. In our tests on two oxides, with parallel spins, it was 0.9 and 2.9 times the measured one.", "The isomer shift is against Ru metal, from the density at the nucleus by a straight line that is fitted to the measured shifts of 11 sites. Four of those are complex ions, which we calculated in salts of our own choice. We haven't compared this nucleus's calculated couplings with measured ones.", "The gradients are those of the magnetic state, whose order, uneven filling of the orbitals or slight distortion can give a site a gradient or an asymmetry that the structure's symmetry forbids."], "caution": "The crystal's structure or ground state is in some doubt; see the notes after the results.", "values": {"sites": {"Ru1": {"isomer_shift_mm_per_s": -0.5, "quadrupole_coupling_mm_per_s": -0.16, "Vzz_1e21_V_per_m2": -2.02, "asymmetry": 0.25, "Vzz_axis": "along c (towards a neighbouring Ru)", "contact_hyperfine_field_T": null}, "Ru2": {"isomer_shift_mm_per_s": -0.55, "quadrupole_coupling_mm_per_s": 0.14, "Vzz_1e21_V_per_m2": 1.84, "asymmetry": 0.36, "Vzz_axis": "at 87° to its shortest bond (to Ga)", "contact_hyperfine_field_T": null}}, "mean_isomer_shift_mm_per_s": -0.53}, "structure": {"cell": {"a": 4.296, "b": 12.847, "c": 6.06}, "sites": [["Sc", "2a", 0, 0, 0], ["Ru", "4l", 0, 0.5, 0.2662], ["Ru", "8n", 0, 0.1739, 0.2528], ["Ga", "2d", 0, 0, 0.5], ["Ga", "4i", 0, 0.3402, 0], ["Ga", "4j", 0, 0.3345, 0.5]], "relaxed_in": "r²SCAN", "starting_structure": "a calculated one from the Alexandria database"}, "ground_state": {"method": "r²SCAN", "program": "dft", "energy_above_hull_meV_per_atom": 8, "magnetic_order": "ferromagnetic", "kind_of_order_is_decided_in_this_method": false}, "notes_on_the_results": {"notes": ["At Ru1 the calculation gives a contact hyperfine field of −3.2 T, counted as positive along the crystal's net spin moment.", "At Ru2, a coarser mesh of k-points changes the quadrupole coupling by 0.01 mm/s.", "At Ru2 the calculation gives a contact hyperfine field of −5.0 T, counted as positive along the crystal's net spin moment.", "By Löwdin's projections, Ru1's d orbitals hold 7.54 electrons, and dxy + dx²−y² − (dxz + dyz)/2 − dz² is +0.01, with z along the axis of Vzz; Ru2's d orbitals hold 7.48 electrons, and dxy + dx²−y² − (dxz + dyz)/2 − dz² is +0.06, with z along the axis of Vzz. These counts move charge from anions to cations, so they compare only between sites with like neighbours, and to about 0.03 electron. A positive imbalance makes Vzz more positive, but uneven p orbitals, which aren't counted, often outweigh it.", "The remaining notes are on the crystal's structure and ground state.", "The crystal lies 8 meV per atom above another structure of this formula, one built by analogy with a form of VRu₆Ga₅, in space group Immm.", "The magnetic order is undecided, since the lowest states are too close to rank with confidence. DFT often gives a metal weak moments that the real one lacks, so this one's may not be real."]}, "run_times": {"this_property": ["r²SCAN single point with electric field gradients, 2 runs (12 atoms, spin-polarised): 40 s (540 k-points) and 99 s (1,050 k-points) on 16 vCPUs (AMD EPYC).", "r²SCAN single point (12 atoms, 540 k-points, spin-polarised): 41 s on 16 vCPUs (AMD EPYC).", "Together these used 48 vCPU-minutes."]}}